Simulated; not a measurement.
{"formula": "ScPt", "space_group": "Pm-3m", "property": "orbital make-up of the electronic states", "method": {"name": "r²SCAN, with Löwdin's projections of the states", "program": "our DFT code", "known_error": "In our tests on 61 crystals, our DFT code and VASP agreed within 0.05 eV on a centre and 1 point on a share nine times in ten, but another choice of orbitals often changes a share by 10 to 60% of itself, and typically moves a centre by 0.1 eV, or by 0.3 for an early metal's d and 0.7 for a metal's p."}, "notes": ["Our DFT code projects the states on free atoms' orbitals, made orthogonal by Löwdin's method, and our own script averages over energy, so counts and shares are approximate.", "A shell's centre is the mean energy of the middle 80% of its filled states, over all its element's atoms, and its marks are the means around their 10% and 90% points. Its count includes its share of the bonds, so a formally empty shell has one too.", "Energies are from the Fermi level, and states are counted down to −12 eV, or −17 for Sc 3d. A shell may have gaps between its marks, so its centre is a mean and needn't be a level. Weight in a distant band can pull a mark far out, and the centre too.", "Densities of states are of both spins, and are converged to about 5%, except beside narrow peaks and in dips. Those at the Fermi level are averaged over about 0.1 eV, so beside a steep edge they take in its tail.", "The rest of the states lies in shells that aren't named, such as most elements' outer s, or in no orbital, as between the atoms. Most metals' empty p shells aren't projected on, so their neighbours' counts and shares take in part of that weight.", "The d shell of Sc is wide enough to take in part of the neighbours' states, so its weight in the filled states and at the Fermi level can be too high.", "These states are calculated without spin–orbit coupling, which would split Pt 5d.", "The remaining notes are on the crystal's structure and ground state.", "A real form can lie above another if it is made at high pressure or temperature. DFT can also misrank two forms, as r²SCAN puts rutile above anatase, and hcp Co above bcc."], "caution": "The crystal's structure or ground state is in some doubt; see the notes after the results.", "structure": {"cell": {"a": 3.285}, "sites": [["Sc", "1a", 0, 0, 0], ["Pt", "1b", 0.5, 0.5, 0.5]], "relaxed_in": "r²SCAN", "starting_structure": "a measured one from the Crystallography Open Database"}, "values": {"filled_shells": {"Sc 3d": {"electrons_per_atom": 1.8, "centre_eV": -3.11, "lower_mark_eV": -5.3, "upper_mark_eV": -0.4}, "Pt 5d": {"electrons_per_atom": 9.0, "centre_eV": -3.84, "lower_mark_eV": -5.0, "upper_mark_eV": -2.3}}, "states_at_the_fermi_level_per_eV_per_atom": 0.54, "mean_states_per_eV_per_atom_in_ranges_from_the_fermi_level": {"−1.5 to 0 eV": 0.42, "−0.3 to 0 eV": 0.52, "0 to 0.3 eV": 0.62, "0 to 1.5 eV": 1.04}, "shares_at_the_fermi_level_percent": {"Sc 3d": 45, "Pt 5d": 22, "the rest": 32}, "states_at_the_fermi_level_per_eV_per_atom_of_its_element": {"Sc 3d": 0.49, "Pt 5d": 0.24}}, "ground_state": {"method": "r²SCAN", "program": "our DFT code", "energy_above_hull_meV_per_atom": 15, "magnetic_order": "none"}, "notes_on_the_results": {"notes": ["Within 1.5 eV of the Fermi level the density of states, per eV and atom and averaged over about 0.1 eV, is highest (1.79) at +1.30 eV. Within 1.5 eV of the Fermi level it is lowest (0.31) at −1.15 eV.", "The remaining notes are on the crystal's structure and ground state.", "The crystal lies 15 meV per atom above another structure of this formula, one from OQMD in space group Cmcm."]}, "run_times": {"this_property": ["Our DFT code, r²SCAN single point with density of states (2 atoms, 11×11×11 k-mesh, 20×20×20 k-mesh for the density of states): 3 s on 4 vCPUs (AMD EPYC)."]}}